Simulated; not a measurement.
{"formula": "Au2Zn", "space_group": "P6_3/mmc", "property": "orbital make-up of the electronic states", "method": {"name": "r²SCAN, with Löwdin's projections of the states", "program": "our DFT code", "known_error": "In our tests on 61 crystals, our DFT code and VASP agreed within 0.05 eV on a centre and 1 point on a share nine times in ten, but another choice of orbitals often changes a share by 10 to 60% of itself, and typically moves a centre by 0.1 eV, or by 0.3 for an early metal's d and 0.7 for a metal's p."}, "notes": ["Our DFT code projects the states on free atoms' orbitals, made orthogonal by Löwdin's method, and our own script averages over energy, so counts and shares are approximate.", "A shell's centre is the mean energy of the middle 80% of its filled states, over all its element's atoms, and its marks are the means around their 10% and 90% points. Its count includes its share of the bonds, so a formally empty shell has one too.", "In our tests against measurement (in arXiv:1505.05245 and arXiv:2007.11150), r²SCAN put the d states of Zn and Cd 1.6 to 3.2 eV too high.", "Energies are from the Fermi level, and states are counted down to −12 eV, or −17 for Zn 3d. A shell may have gaps between its marks, so its centre is a mean and needn't be a level. Weight in a distant band can pull a mark far out, and the centre too.", "Densities of states are of both spins, and are converged to about 5%, except beside narrow peaks and in dips. Those at the Fermi level are averaged over about 0.1 eV, so beside a steep edge they take in its tail.", "These states are calculated without spin–orbit coupling, which would split Au 5d."], "caution": "Some of these results are doubtful; see the notes after them.", "values": {"filled_shells": {"Au 5d": {"electrons_per_atom": 9.8, "centre_eV": -4.79, "lower_mark_eV": -6.8, "upper_mark_eV": -3.1}, "Zn 3d": {"electrons_per_atom": 10.0, "centre_eV": -7.76, "lower_mark_eV": -8.1, "upper_mark_eV": -6.6}}, "states_at_the_fermi_level_per_eV_per_atom": 0.27, "mean_states_per_eV_per_atom_in_ranges_from_the_fermi_level": {"−1.5 to 0 eV": 0.27, "−0.3 to 0 eV": 0.29, "0 to 0.3 eV": 0.27, "0 to 1.5 eV": 0.21}, "shares_at_the_fermi_level_percent": {"Au 5d": 18, "Zn 3d": 1, "the rest": 82}, "states_at_the_fermi_level_per_eV_per_atom_of_its_element": {"Au 5d": 0.071, "Zn 3d": 0.005}}, "structure": {"cell": {"a": 4.484, "c": 5.647}, "sites": [["Au", "2a", 0, 0, 0], ["Au", "2c", "1/3", "2/3", 0.25], ["Zn", "2d", "1/3", "2/3", 0.75]], "relaxed_in": "r²SCAN", "starting_structure": "a calculated one from the Open Quantum Materials Database"}, "ground_state": {"method": "r²SCAN", "program": "our DFT code", "energy_above_hull_meV_per_atom": 14, "magnetic_order": "none"}, "notes_on_the_results": {"notes": ["Within 1.5 eV of the Fermi level the density of states, per eV and atom and averaged over about 0.1 eV, is highest (0.30) at −0.30 eV. Within 1.5 eV of the Fermi level it is lowest (0.18) at +1.15 eV.", "The rest of the states lies in shells that aren't named, such as most elements' outer s, or in no orbital, as between the atoms. At the Fermi level it is so large that the named shells are a poor description. Most metals' empty p shells aren't projected on, so their neighbours' counts and shares take in part of that weight.", "The remaining notes are on the crystal's structure and ground state.", "Another structure of this formula, one built by analogy with a form of MgAu₂, in space group Immm, lies 9 meV per atom below the crystal."]}, "run_times": {"this_property": ["Our DFT code, r²SCAN single point with density of states (6 atoms, 567 k-points, 3,468-point k-mesh for the density of states): 26 s on 4 vCPUs (Intel Xeon)."]}}